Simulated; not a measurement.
{"formula": "CaTe", "space_group": "Fm-3m", "property": "the elastic constants, and the bulk, shear and Young's moduli", "method": {"name": "small strains, starting from the crystal as relaxed in PBEsol", "program": "our DFT code", "run_in": "PBEsol", "as_run": ["Our DFT code strained the relaxed crystal, in PBEsol."], "in_general": "The cell is strained slightly along each independent direction, its atoms are relaxed, and the elastic constants are read from the stresses, in the ground state's own method and magnetic order. The moduli are Hill's means for a dense polycrystal at 0 K. They say how a perfect crystal gives at first, and nothing of when it yields or breaks. Our DFT code, VASP or ABINIT gives the forces and stresses, and our own scripts fit the constants to them. Outside our DFT code they also relax the atoms, and they correct VASP's stress for its cutoff."}, "notes": ["Our DFT code strained the relaxed crystal, in PBEsol."], "values": {"bulk_modulus_in_GPa": 40, "shear_modulus_in_GPa": 25, "Young's_modulus_in_GPa": 63}, "structure": {"cell": {"a": 6.296}, "sites": [["Ca", "4a", 0, 0, 0], ["Te", "4b", 0.5, 0.5, 0.5]], "relaxed_in": "PBEsol", "starting_structure": "a measured one from the Crystallography Open Database"}, "notes_on_the_results": {"notes": ["Elastic constants in GPa (atoms relaxed under strains of about 1%): C₁₁ = 93.5, C₁₂ = 13.8, C₄₄ = 18.7.", "A polycrystal, by Hill's mean: bulk modulus 40.4 GPa, shear modulus 25.4 GPa, Young's modulus 63.0 GPa, Poisson's ratio 0.24."]}, "run_times": {"this_calculation": ["Our DFT code, PBEsol relaxation in a fixed cell for the elastic constants, 2 runs (2 atoms, 7×7×7 k-mesh, 1 step): 1 to 2 s each on 4 vCPUs (AMD EPYC)."]}}